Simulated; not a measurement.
{"formula": "NaYbP2S6", "space_group": "P-1", "property": "relaxed structure and ground state", "method": {"name": "vdW-DF3-opt2", "program": "VASP 6.6.1", "in_general": "The crystal is relaxed with density functional theory in VASP, a plane-wave PAW code, using vdW-DF3-opt2, a nonlocal van der Waals functional, with spin. DFT starts from a learned potential's guess (PET-MAD or PET-OMat) where that lies near the starting structure, and from the starting structure too where the guess goes far. A few collinear magnetic orders are tried wherever a moment survives, and the relaxation keeps the starting symmetry unless such an order lowers it. All this is at 0 K, for perfectly ordered crystals, without zero-point energy, spin–orbit coupling or a Hubbard U. VASP gives the energies, forces and stresses, and our own optimiser moves the atoms and the cell, with the stress corrected for the finite cutoff.", "caveats": ["The ground state's runs didn't search the filling of the open d or f shell, so a state of lower energy, perhaps with a gap, may have been missed."]}, "notes": ["Yb's 4f electrons are in the valence. Functionals often place such levels poorly, and we haven't tested vdW-DF3-opt2 on them."], "values": {"volume_Å3_per_atom": 21.83, "density_g_per_cm3": 3.43, "formation_energy_eV_per_atom": -0.847, "band_gap_eV": 0.0, "magnetic_order": "ferromagnetic", "net_spin_moment_μB_per_formula_unit": 0.93, "largest_atomic_spin_moment_μB": 0.52}, "structure": {"cell": {"a": 6.832, "b": 7.076, "c": 9.05, "alpha": 87.88, "beta": 87.33, "gamma": 89.1}, "sites": [["Na", "2i", 0.0366, 0.1006, 0.2278], ["Yb", "2i", 0.4827, 0.6187, 0.2459], ["P", "2i", 0.1518, 0.5366, 0.533], ["P", "2i", 0.4332, 0.8875, 0.9347], ["S", "2i", 0.1398, 0.5316, 0.7576], ["S", "2i", 0.1989, 0.7909, 0.0625], ["S", "2i", 0.205, 0.7937, 0.4346], ["S", "2i", 0.334, 0.331, 0.4499], ["S", "2i", 0.3511, 0.3173, 0.0643], ["S", "2i", 0.3708, 0.0129, 0.737]], "relaxed_in": "vdW-DF3-opt2", "starting_structure": "a measured one from the Crystallography Open Database", "before_relaxation": {"space_group": "P-1", "cell": {"a": 6.824, "b": 7.037, "c": 9.107, "alpha": 87.17, "beta": 87.62, "gamma": 88.3}, "sites": [["Na", "2i", 0.0317, 0.1023, 0.2323], ["Yb", "2i", 0.4727, 0.6186, 0.2441], ["P", "2i", 0.15, 0.536, 0.5269], ["P", "2i", 0.4341, 0.8913, 0.9355], ["S", "2i", 0.153, 0.5268, 0.7489], ["S", "2i", 0.2023, 0.7959, 0.059], ["S", "2i", 0.2029, 0.7916, 0.4293], ["S", "2i", 0.3329, 0.3335, 0.4425], ["S", "2i", 0.3536, 0.3193, 0.0595], ["S", "2i", 0.3762, 0.0191, 0.7402]]}}, "measured": ["Measured at an unlisted temperature: a = 6.824 Å, b = 7.037 Å, c = 9.107 Å, α = 87.17°, β = 87.62° and γ = 88.30° (Goh et al., Journal of Solid State Chemistry 160, 195, 2001; COD 1526108). The relaxed volume is 0.1% larger. In the measured cell, the relaxed fractional coordinates put every atom within 0.13 Å of its measured place."], "notes_on_the_results": {"notes": ["Relaxed NaYbP₂S₆: space group P-1, 20 atoms in the primitive cell, 21.83 Å³ per atom, 3.43 g/cm³", "Neighbours: Na has 8 S at 2.86 to 3.50 Å [1 more S at 4.14 Å]. Yb has 8 S at 2.77 to 3.11 Å. P1 and P2 have 3 S at 2.03 to 2.05 Å and 1 P at 2.25 to 2.26 Å. S1 and S6 have 1 P at 2.03 Å, 1 Yb at 2.77 to 2.82 Å and 1 Na at 2.86 to 2.91 Å. S2 has 1 P at 2.04 Å, 1 Yb at 2.84 Å and 2 Na at 2.88 and 3.21 Å. S3 has 1 P at 2.03 Å, 1 Yb at 2.80 Å and 2 Na at 3.06 and 3.50 Å. S4 has 1 P at 2.04 Å, 2 Yb at 2.86 and 3.11 Å and 1 Na at 3.40 Å. S5 has 1 P at 2.05 Å, 2 Yb at 2.92 and 3.00 Å and 1 Na at 2.97 Å. The shortest Yb–P distance is 3.37 Å and Na–P 3.59 Å.", "DFT ends in this structure both from the starting structure and from a learned potential's guess.", "Formation energy: −0.847 eV per atom, from bcc Na (space group Im-3m), fcc Yb (space group Fm-3m), black P (space group Cmce; measured enthalpies usually start from red P or else from white P, which lies higher) and orthorhombic S₈ (space group Fddd).", "Magnetism: undecided, since the lowest states are too close to rank with confidence. One has opposed spins and no net moment, and the results here are for another, which is ferromagnetic, with a net moment of 0.93 μB per formula unit (μ₀M = 0.050 T). The moments within atomic spheres, whose radii are about 0.4 of each atom's shortest bond and so grow with it, are Yb 0.52, S2 0.03, S3 0.07, S4 0.03 μB.", "This is the lowest state found from 17 collinear starts (one more did not converge). On the structure relaxed from parallel spins, rougher runs with fewer k-points give the states these energies in meV per Yb, by the share of Yb–Yb pairs that are opposed: parallel, 0; none at 4.81 Å, none at 4.85 Å, all at 6.83 Å and none at 6.87 Å, +3.4; none at 4.81 Å, none at 4.85 Å, none at 6.83 Å and all at 6.87 Å, +3.6; none at 4.81 Å, all at 4.85 Å, none at 6.83 Å and none at 6.87 Å, +6.5; all at 4.81 Å, none at 4.85 Å, none at 6.83 Å and none at 6.87 Å, +6.6. With the full k-points, the best other state lies 2.6 meV per Yb higher. The list leaves out further states, from +7.3 up.", "Band gap (vdW-DF3-opt2): none, so it is a metal. The density of states at the Fermi level, averaged over about 0.1 eV, is 1.09 per eV per atom. Its spin polarisation is 80%, in favour of the minority spin. It is on the verge of being a half-metal, and isn't counted as one: the majority spin has a gap of 2.61 eV, with the Fermi level within 0.05 eV of its lower edge."]}, "run_times": {"this_calculation": ["VASP, vdW-DF3-opt2 single point, 25 runs: from 2.4 min (20 atoms, 60 k-points, light settings) to 3.5 h (40 atoms, 32 k-points, spin-polarised, light settings) on 32 vCPUs, summing to 30 h.", "The learned potential PET-OMat, finite-difference Hessian to precondition DFT's relaxation, 6 runs: from 12 s to 16 s (both of those: 40 atoms) on 4 vCPUs, summing to 81 s.", "VASP, vdW-DF3-opt2 relaxation, 3 runs (spin-polarised): from 38 min (20 atoms, 24 k-points, 8 steps) to 7.9 h (20 atoms, 48 k-points, 19 steps) on 32 vCPUs (AMD EPYC), summing to 12 h.", "VASP, vdW-DF3-opt2 single point, unfinished (80 atoms, 16 k-points, spin-polarised, light settings): 10 h on 32 vCPUs (AMD EPYC).", "VASP, vdW-DF3-opt2 relaxation, unfinished, 3 runs (40 atoms, spin-polarised): from 10 h (3×3×3 k-mesh) to 10 h (64 k-points) on 32 vCPUs, summing to 30 h.", "VASP, vdW-DF3-opt2 single point with band energies, 2 runs (20 atoms, 128 k-points, bands at 199 k-points, spin-polarised): 35 to 45 min each on 32 vCPUs (AMD EPYC).", "Together these used 2671 vCPU-hours."]}}